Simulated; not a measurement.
{"series": "MoO2I* → MoO2* + I*, on the clean faces of conductors", "what_changes": "the face", "about": "These values are gathered from the members' own records, and the series may have further members that aren't given here. A pair of members is compared in the methods that have both. The methods disagree on it if two put it in opposite orders, each by more than any stated margin, and it's otherwise too close to tell if one is within that margin. Signs are counted likewise. A percentage is null where the mean size is within the margin. Agreement between methods doesn't show that they're right.", "quantities": [{"quantity": "the reaction's energy, in eV", "methods_and_checks": ["Plane-wave PAW DFT. rev-vdW-DF2 made the structures and vibrations, from starts that learned potentials proposed, and r²SCAN+rVV10, optB88-vdW and RPBE are single points on those structures. optB88-vdW is close kin to rev-vdW-DF2, so their agreement shows little, and RPBE has no dispersion, so it binds large fragments too weakly. A star marks what is adsorbed. Each fragment is alone in its cell on a clean face, where a film that grows is crowded and rough. Energies are electronic, with no zero-point energy unless they say so. Against 9 binding energies of H, O and small molecules on Ru, Rh and Ir, derived from measurements, the mean absolute error was 0.33 eV (29% of the mean size) in rev-vdW-DF2, 0.49 (43%) in r²SCAN+rVV10, 0.33 (29%) in optB88-vdW and 0.29 (25%) in RPBE. In rev-vdW-DF2, all of them were too strong. RPBE's error is mostly that of NH₃ and two alkanes, which it binds too weakly or not at all. In rev-vdW-DF2, 7 differences between them of over 0.2 eV (0.61 on average) were 25% off, and 100% had the right sign. So rev-vdW-DF2 missed our pass mark (0.2 eV and 25%, with differences under 50% off and 85% right in sign). Trends between faces are barely tested. No measured case had a halogen, a precursor or a large ligand, or was on Mo or a compound. In all 26 whole reactions that were checked against tabulated enthalpies (of metal halides, carbonyls and RuO₄), all four methods put the way from the gaseous precursor to the film too far uphill, by a mean 1.6 to 1.9 eV a molecule (47% to 57% of the mean size). Their spread doesn't show this error, and how it's shared among the steps is unknown."], "members": [{"member": "Mo(110)", "note": "MoO2I* is 0.47 eV higher in rev-vdW-DF2 in the lowest pose found with no bond past the usual limit.", "rev-vdW-DF2": -0.18, "r²SCAN+rVV10": -0.19, "optB88-vdW": -0.18, "RPBE": -0.21}, {"member": "Mo(111)", "note": "MoO2I* has a pose 0.33 eV lower in rev-vdW-DF2 that counts as broken, though its Mo–I distance is only 3.57 Å, so its energy depends on where a bond is taken to end.", "rev-vdW-DF2": -0.42, "r²SCAN+rVV10": -0.47, "optB88-vdW": -0.42, "RPBE": -0.37}, {"member": "Mo(321)", "rev-vdW-DF2": -0.94, "r²SCAN+rVV10": -0.99, "optB88-vdW": -0.94, "RPBE": -1.11}, {"member": "Mo₃Si(110)", "rev-vdW-DF2": -0.02, "r²SCAN+rVV10": 0.06, "optB88-vdW": -0.03, "RPBE": -0.22}, {"member": "Mo₅Si₃(110)", "rev-vdW-DF2": 0.12, "r²SCAN+rVV10": 0.18, "optB88-vdW": 0.07, "RPBE": -0.18}, {"member": "hexagonal MoSi₂(10-11)", "note": "I* moves an atom of the slab by 0.85 Å, so it doesn't simply lie on the face as that was cut.", "rev-vdW-DF2": -0.13, "r²SCAN+rVV10": -0.12, "optB88-vdW": -0.15, "RPBE": 0.09}, {"member": "tetragonal MoSi₂(110)", "rev-vdW-DF2": 0.19, "r²SCAN+rVV10": 0.17, "optB88-vdW": 0.15, "RPBE": 0.13}, {"member": "tetragonal MoSi₂(112)", "note": "MoO2I* moves distant atoms of the slab by up to 0.41 Å, so its energy may include a change of the face itself.", "rev-vdW-DF2": -0.09, "r²SCAN+rVV10": -0.21, "optB88-vdW": -0.09, "RPBE": -0.26}], "agreement": {"margin": 0.05, "all methods but RPBE": {"on_each_member's_sign": {"agree": 7, "disagree": 0, "too_close_to_tell": 1}, "on_each_pair's_order": {"agree": 24, "disagree": 1, "too_close_to_tell": 3}}, "all methods": {"on_each_member's_sign": {"agree": 5, "disagree": 3}, "on_each_pair's_order": {"agree": 17, "disagree": 3, "too_close_to_tell": 8}}, "r²SCAN+rVV10 against rev-vdW-DF2": {"on_each_member's_sign": {"agree": 7, "disagree": 0, "too_close_to_tell": 1}, "on_each_pair's_order": {"agree": 24, "disagree": 0, "too_close_to_tell": 4}, "mean_difference": -0.0125, "mean_absolute_difference_as_percent_of_the_mean_size": 19.1, "mean_absolute_difference_in_changes_between_members_as_percent_of_their_mean_size": 19.2}, "optB88-vdW against rev-vdW-DF2": {"on_each_member's_sign": {"agree": 7, "disagree": 0, "too_close_to_tell": 1}, "on_each_pair's_order": {"agree": 26, "disagree": 0, "too_close_to_tell": 2}, "mean_difference": -0.015, "mean_absolute_difference_as_percent_of_the_mean_size": 5.7, "mean_absolute_difference_in_changes_between_members_as_percent_of_their_mean_size": 5.6}, "RPBE against rev-vdW-DF2": {"on_each_member's_sign": {"agree": 5, "disagree": 2, "too_close_to_tell": 1}, "on_each_pair's_order": {"agree": 18, "disagree": 2, "too_close_to_tell": 8}, "mean_difference": -0.0825, "mean_absolute_difference_as_percent_of_the_mean_size": 57.4, "mean_absolute_difference_in_changes_between_members_as_percent_of_their_mean_size": 48.7}}}, {"quantity": "the barrier, as the rise from the reactants to the highest of them, the top and the products, in eV", "methods_and_checks": ["Plane-wave PAW DFT. rev-vdW-DF2 made the structures and vibrations, from starts that learned potentials proposed, and r²SCAN+rVV10, optB88-vdW and RPBE are single points on those structures. optB88-vdW is close kin to rev-vdW-DF2, so their agreement shows little, and RPBE has no dispersion, so it binds large fragments too weakly. A star marks what is adsorbed. Each fragment is alone in its cell on a clean face, where a film that grows is crowded and rough. Energies are electronic, with no zero-point energy unless they say so. Against 15 barriers of small molecules on Ru, Rh, Ir and NiAl, derived from measurements (three are those of functionals that match molecular beams, one of them RPBE), the mean absolute error was 0.41 eV (46% of the mean size) in rev-vdW-DF2, 0.50 (55%) in r²SCAN+rVV10, 0.35 (39%) in optB88-vdW and 0.16 (18%) in RPBE. On average rev-vdW-DF2 put the 7 from the gas 0.56 eV (77%) too low, the 5 splittings on the surface 0.29 eV (31%) too low and the 3 recombinations 0.28 eV (22%) too high. In rev-vdW-DF2, 29 differences between them of over 0.2 eV (0.87 on average) were 58% off, and 86% had the right sign. So rev-vdW-DF2 missed our pass mark (0.2 eV and 25%, with differences under 50% off and 85% right in sign). RPBE met it. Trends between faces are barely tested. No measured case had a halogen, a precursor or a large ligand, or was on Mo or a silicide. In all 26 whole reactions that were checked against tabulated enthalpies (of metal halides, carbonyls and RuO₄), all four methods put the way from the gaseous precursor to the film too far uphill, by a mean 1.6 to 1.9 eV a molecule (47% to 57% of the mean size). Their spread doesn't show this error, and how it's shared among the steps is unknown."]}]}